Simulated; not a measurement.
{"formula": "CoRhS4", "space_group": "P2_1/c", "property": "electric field gradients and quadrupole couplings", "method": {"name": "r²SCAN", "program": "dft", "known_error": "In our tests on 74 crystals, none a known magnet or with a U, 83 quadrupole couplings lay typically 10% from the measured ones, but small ones can be far off, and in four salts with nearly degenerate d orbitals Fe's Mössbauer splittings were mostly 1.6 to 3 times too large."}, "notes": ["The gradients are for atoms at rest. Vzz is the tensor's principal value of largest size. A coupling is the size of eQVzz/h, for the isotope's tabulated quadrupole moment Q (Stone, IAEA, INDC(NDS)-0833, 2021). A site's number counts its element's sites in the structure's order.", "The gradients are those of the magnetic state, whose order, uneven filling of the orbitals or slight distortion can give a site a gradient or an asymmetry that the structure's symmetry forbids. Where it makes a site's atoms differ, the largest is given. An NQR line leaves out the hyperfine field of that order, which would split it.", "The remaining notes are on the crystal's structure and ground state.", "Without a U, r²SCAN can turn an insulating sulfide or selenide with moments into a metal, as r²SCAN did GaV₄S₈ in our tests, though most such metals had no gap in HSE06 either.", "r²SCAN can give a metal moments that are too large, or that the real one lacks, and can choose the wrong order."], "caution": "Some of these results are doubtful; see the notes after them.", "values": {"sites": {"Co": {"Vzz_1e21_V_per_m2": 2.4, "asymmetry": 0.67, "Vzz_axis": "at 12° to its shortest bond (to S)", "isotope": "59Co", "quadrupole_coupling_size_MHz": 24.4, "highest_NQR_line_MHz": 4.97}, "Rh": {"Vzz_1e21_V_per_m2": -4.47, "asymmetry": 0.5}, "S1": {"Vzz_1e21_V_per_m2": 17.8, "asymmetry": 0.47, "isotope": "33S", "quadrupole_coupling_size_MHz": 29.8, "highest_NQR_line_MHz": 15.5}, "S2": {"Vzz_1e21_V_per_m2": 16.5, "asymmetry": 0.4, "isotope": "33S", "quadrupole_coupling_size_MHz": 27.7, "highest_NQR_line_MHz": 14.2}}}, "structure": {"cell": {"a": 5.673, "b": 5.636, "c": 5.643, "beta": 90.05}, "sites": [["Co", "2a", 0, 0, 0], ["Rh", "2d", 0.5, 0, 0.5], ["S", "4e", 0.103, 0.1089, 0.6099], ["S", "4e", 0.3878, 0.6071, 0.6069]], "relaxed_in": "r²SCAN", "starting_structure": "a calculated one from the Materials Project"}, "ground_state": {"method": "r²SCAN", "program": "dft", "energy_above_hull_meV_per_atom": 6, "magnetic_order": "ferromagnetic"}, "notes_on_the_results": {"notes": ["By Löwdin's projections, Co's d orbitals hold 7.80 electrons, and dxy + dx²−y² − (dxz + dyz)/2 − dz² is +0.06, with z along the axis of Vzz. These counts move charge from anions to cations, so they compare only between sites with like neighbours, and to about 0.03 electron. A positive imbalance makes Vzz more positive, but uneven p orbitals, which aren't counted, often outweigh it.", "At Rh, S1 and S2, a coarser mesh of k-points may change the gradient by up to a quarter, or by 0.04 × 10²¹ V/m² where it is small."]}, "run_times": {"this_property": ["r²SCAN single point with electric field gradients, 2 runs (12 atoms, spin-polarised): 51 s (490 k-points) and 84 s (1,008 k-points) on 16 vCPUs (AMD EPYC).", "r²SCAN single point (12 atoms, 560 k-points, spin-polarised): 60 s on 16 vCPUs (AMD EPYC).", "Together these used 52 vCPU-minutes."]}}